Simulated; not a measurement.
{"formula": "CrVO4", "space_group": "P2/c", "property": "magnetic ground state among collinear orders", "method": {"name": "r²SCAN+U (U = 1 eV on Cr and 1 eV on V)", "program": "dft", "known_error": "On oxides and halides with a U in our tests, it told rightly whether a magnet has a net moment or is an antiferromagnet in 158 of 184, missed measured ordered moments by 0.3 μB on average, and gave an order to 10 of 11 that really have none. Its competing phases and elements may have used any of our builds. Put on one zero, their energies agreed within 0.13 meV per atom in nine of ten, but about one magnetic run in fifty ended in another state."}, "notes": ["The moments are spins alone, and a site's is that within a sphere whose radius is about 0.4 of its atom's shortest bond.", "In our tests on oxides, the gap in r²SCAN with a U missed measured ones by 0.5 eV on average, and was about as often too wide as too narrow."], "caution": "Some of these results are doubtful; see the notes after them.", "structure": {"cell": {"a": 4.419, "b": 5.454, "c": 4.787, "beta": 89.85}, "sites": [["Cr", "2e", 0, 0.154, 0.25], ["V", "2f", 0.5, 0.6702, 0.25], ["O", "4g", 0.2406, 0.1235, 0.593], ["O", "4g", 0.277, 0.3857, 0.0703]], "relaxed_in": "r²SCAN+U (U = 1 eV on Cr and 1 eV on V)", "starting_structure": "a calculated one from the Alexandria database"}, "values": {"magnetic_order": "antiferromagnetic", "kind_of_order_is_decided_in_this_method": true, "net_moment_μB_per_formula_unit": 0.0, "site_moments_μB": {"Cr": [2.34, -2.34]}, "list_of_orders": [{"order": "the ground state's order (spins opposed in all of the Cr–Cr pairs at 2.94 Å, all at 4.41 Å and none at 4.45 Å)", "energy_meV_per_magnetic_atom": -0.1}, {"order": "parallel spins", "energy_meV_per_magnetic_atom": 0}, {"order": "spins opposed in all of the Cr–Cr pairs at 2.94 Å, none at 4.41 Å and none at 4.45 Å", "energy_meV_per_magnetic_atom": 0.8}, {"order": "spins opposed in all of the Cr–Cr pairs at 2.94 Å, none at 4.41 Å and all at 4.45 Å", "energy_meV_per_magnetic_atom": 1.0}]}, "ground_state": {"method": "r²SCAN+U", "program": "dft", "energy_above_hull_meV_per_atom": 46}, "notes_on_the_results": {"notes": ["By their coarse meshes of k-points, the list's energies can be several meV off.", "The crystal lies 46 meV per atom above another structure of this formula, a measured one (COD 1537316) in space group Cmcm.", "Spins are opposed in all of the Cr–Cr pairs at 2.92 Å. The spins form (110) layers 1.1 to 2.4 Å apart, two up and two down.", "This is the lowest state found from 14 collinear starts. The list's distances and energies, per Cr, are from rougher runs with fewer k-points, on the structure relaxed from parallel spins. With the two compared states relaxed and with the full k-points, this state lies 3.5 meV per Cr below parallel spins. The list leaves out further states, from +1.2 up."]}}